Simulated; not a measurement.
{"material": "amorphous SiO₂/largely crystalline HfO₂ with an oxide layer of 75% Be and 25% Y", "family": "dipole layers between amorphous silica and largely crystalline hafnia", "design": {"dopant": "Be", "codopant": "Y", "share": 25}, "added_cations_1e14_per_cm2": {"Be": 5.44, "Y": 1.81}, "method": "Learned potentials made this structure. NEP89 quenched the two films, and PET-MAD relaxed them, and then, with every mass set to 25 u, melted the middle of the stack at 5000 K, held it at 3200 K for 4.5 ps, cooled it to 1400 K in 9 ps and then to 100 K, and relaxed it. r²SCAN at 500 eV (PAW, Γ point, dipole correction) then relaxed it for up to 12 steps, towards 0.12 eV/Å. Atoms tagged 0 stayed where the potentials put them, and those tagged 2 moved as one body. The undoped stacks' and crystalline oxides' values were calculated beforehand in the DFT code, with the same PAW files. A threshold shift is the vacuum step of a blank, which is the same stack with a layer of HfO₂, less this stack's.", "check_against_measurements": "This method missed its check: for six elements, differences between mean shifts were 0.32 V off, where 0.25 was allowed and predicting no change gives 0.44. That supports a large change's direction, and not its size. The other quantities are unchecked. No measured shift was compared for Be. Measured with Y alone, in other stacks: −0.14 V for 0.1 nm of its oxide, and −0.22 V for 0.7 nm (Zheng et al., IEEE Transactions on Electron Devices, 2022).", "limits": "There is no silicon channel, gate metal or fixed charge, and the layer was put at the interface by hand. The potentials have no explicit long-range electrostatics. PET-MAD's energies favour large dipoles more than r²SCAN's do, so it probably exaggerates differences between layers. The slab's free faces can set its gap. The melt's height is fixed by an assumed volume for each oxide, which the added thickness mostly repeats.", "note": "This is one small glass. Its step scatters from glass to glass by 0.6 to 1.2 V, depending on the layer, so only the mean of many is a prediction. A state's shares are as the DFT code divides it among the atoms, and another division would give other shares.", "zero_of_the_shifts": "The blank only adds HfO₂ to HfO₂, which should shift nothing, yet its vacuum step lies 0.26 ± 0.05 V from that of the stack with no layer, for an unknown cause. So the zero of these shifts is unsure by about that much, and those from the blank were mostly more negative than the measured ones. This layer's mean shift is negative from the blank and positive from the stack with no layer, so the calculation doesn't show which way it moves a threshold.", "threshold_shift_of_all_cells_V": {"mean": -0.084, "standard_error": 0.073, "cells": 128, "mean_from_the_stack_with_no_layer": 0.18}, "r2SCAN": {"vacuum_step_hafnia_less_silica_eV": -1.358, "slab_gap_eV": 3.624, "highest_filled_state_shares": {"Si": 0.0, "O": 0.94, "Hf": 0.06, "Y": 0.0, "Be": 0.0}, "lowest_empty_state_shares": {"Si": 0.0, "O": 0.46, "Hf": 0.54, "Y": 0.0, "Be": 0.0}, "threshold_shift_V": 0.197, "largest_force_left_eV_per_angstrom": 0.242, "dopants": {"Be": {"effective_coordination_number": 3.67, "oxygen_bond_angstrom": 1.63, "share_of_its_oxygens_on_Si": 0.44, "share_of_its_oxygens_on_Hf": 0.67}, "Y": {"effective_coordination_number": 5.23, "oxygen_bond_angstrom": 2.262, "share_of_its_oxygens_on_Si": 0.33, "share_of_its_oxygens_on_Hf": 0.67}}, "Si_O_Si_bridges": 42, "oxygens_on_one_Si": 12, "O_O_bonds": 0}, "structure_from_the_learned_potentials": {"cell_angstrom": [10.5, 10.5, 28.0], "elements": "Si Si O O Si O Si O Si Si O O O O O O Si O O Si O O Si O O O O O Si O O O O Si O O Si Si O O Si O Si Si O O Si Si O O O O O O Si O O O O O O O Si O O Si O Si Si O O Si O O O O O O Hf O Hf O O O Hf O O O O O O O Hf O O Hf O O O Hf O Hf Hf Hf Hf O Hf O Hf Hf O Hf O O O O O Hf O O Hf Hf O O Hf Hf O O O O O O O O O Hf Hf O O O Hf O Hf Hf O O Y O O Be Be Y O Be O O Be Be O O Be", "tags": "01010000111000011101111001001111111001100001110001010110001110011110111022211112211121111122122211112122122121122121211221212111121112221121111211111111111111111", "positions_angstrom": [[4.026, 0.804, 6.023], [8.496, 2.64, 11.661], [7.85, 9.579, 5.177], [7.862, 6.138, 10.151], [6.425, 9.243, 5.935], [7.815, 1.216, 8.391], [9.622, 6.257, 5.852], [5.628, 2.714, 8.67], [5.096, 7.551, 11.129], [2.77, 2.52, 10.729], [1.288, 2.889, 11.227], [0.784, 2.546, 5.332], [5.471, 4.987, 5.383], [0.204, 5.222, 5.152], [9.85, 6.064, 7.471], [5.824, 7.636, 9.65], [6.714, 1.828, 9.506], [1.672, 9.932, 9.391], [6.724, 6.075, 7.444], [6.586, 6.285, 9.082], [10.322, 4.418, 9.531], [3.648, 3.784, 10.216], [0.395, 4.19, 11.026], [9.876, 7.841, 5.505], [8.093, 5.905, 5.343], [6.117, 6.647, 12.089], [2.8, 4.302, 5.271], [1.184, 4.244, 7.345], [7.728, 6.239, 11.796], [6.111, 0.613, 10.364], [1.691, 6.159, 9.028], [2.505, 1.82, 9.3], [2.55, 5.009, 14.408], [4.687, 3.981, 8.973], [5.606, 5.13, 9.575], [3.598, 0.368, 7.556], [8.024, 10.09, 8.3], [2.094, 6.523, 10.574], [5.138, 8.984, 11.894], [4.524, 2.376, 5.867], [1.084, 0.961, 5.635], [5.212, 10.276, 5.551], [9.383, 9.387, 5.747], [8.921, 10.218, 11.091], [1.337, 5.417, 11.51], [3.408, 1.765, 12.008], [1.238, 4.073, 5.733], [2.177, 0.593, 8.345], [4.113, 4.438, 7.524], [1.301, 6.837, 18.532], [6.049, 7.687, 5.536], [3.66, 6.797, 10.94], [2.629, 0.649, 5.154], [8.412, 9.502, 9.734], [0.993, 4.728, 14.856], [6.734, 9.429, 7.537], [9.28, 9.691, 7.352], [1.032, 0.646, 7.223], [7.323, 2.928, 10.58], [9.517, 3.897, 11.767], [1.337, 7.858, 10.936], [10.432, 10.447, 5.054], [4.257, 4.004, 5.966], [9.172, 1.312, 11.042], [6.852, 1.038, 16.576], [1.314, 9.442, 10.902], [10.341, 9.676, 11.501], [0.467, 5.274, 8.365], [2.638, 0.714, 13.057], [7.716, 9.884, 12.119], [2.3, 10.017, 12.009], [6.55, 6.152, 5.85], [5.422, 9.858, 22.134], [7.888, 8.438, 20.792], [2.872, 9.981, 22.248], [1.005, 9.937, 18.546], [7.676, 6.637, 15.399], [0.082, 1.298, 20.187], [3.278, 3.022, 16.154], [10.395, 10.009, 22.291], [9.724, 1.435, 21.938], [3.267, 8.468, 15.88], [0.029, 8.295, 20.199], [0.439, 8.8, 16.235], [9.491, 4.772, 21.805], [7.556, 4.984, 12.887], [1.125, 3.3, 15.638], [8.193, 1.882, 18.827], [7.505, 4.102, 15.215], [0.174, 4.941, 20.105], [2.983, 6.639, 22.175], [7.912, 4.587, 20.621], [6.269, 1.845, 18.27], [0.487, 3.098, 22.084], [8.357, 6.464, 22.266], [6.643, 10.043, 20.565], [10.245, 0.992, 16.283], [8.152, 2.517, 13.243], [6.703, 6.318, 18.437], [6.281, 5.703, 14.392], [5.452, 1.382, 20.329], [5.02, 8.547, 18.032], [4.127, 8.321, 21.686], [1.817, 3.094, 20.559], [9.979, 1.97, 18.074], [2.64, 8.348, 20.272], [1.528, 10.044, 20.641], [4.427, 2.839, 17.842], [4.179, 1.135, 21.938], [2.178, 9.911, 16.89], [6.679, 3.825, 17.911], [9.549, 8.114, 21.843], [0.297, 6.524, 22.147], [5.298, 5.002, 20.16], [2.717, 4.886, 20.331], [10.04, 4.872, 14.15], [5.704, 1.825, 22.946], [4.925, 4.937, 18.149], [2.341, 1.259, 16.312], [8.574, 3.044, 22.647], [6.853, 6.413, 20.748], [0.707, 5.029, 17.884], [7.962, 0.954, 21.217], [8.998, 9.465, 14.581], [4.246, 5.022, 21.84], [10.184, 8.29, 18.062], [9.43, 6.447, 17.67], [4.092, 6.808, 17.788], [1.186, 3.073, 18.568], [3.403, 3.099, 22.009], [5.998, 8.993, 16.332], [2.82, 4.786, 17.221], [3.705, 9.944, 18.125], [5.475, 6.851, 22.122], [2.657, 1.23, 20.417], [1.61, 6.548, 20.577], [7.91, 5.212, 17.093], [6.479, 10.126, 18.575], [5.935, 4.377, 22.626], [4.604, 2.782, 14.794], [4.936, 9.112, 14.54], [5.395, 8.273, 20.047], [3.312, 6.386, 15.838], [6.764, 2.892, 21.707], [8.711, 9.477, 17.286], [1.388, 1.284, 13.871], [9.603, 7.348, 14.518], [0.935, 6.014, 15.927], [5.105, 5.212, 16.022], [6.209, 10.059, 11.448], [0.962, 1.656, 15.329], [6.537, 1.999, 14.689], [6.446, 10.347, 14.1], [7.18, 9.979, 17.048], [8.792, 7.179, 12.524], [3.689, 0.037, 14.095], [7.84, 9.854, 13.684], [8.559, 4.092, 13.869], [4.732, 7.073, 14.342], [9.494, 3.888, 17.441], [9.626, 9.979, 15.967]]}, "structure_after_r2SCAN": {"cell_angstrom": [10.5, 10.5, 28.0], "elements": "Si Si O O Si O Si O Si Si O O O O O O Si O O Si O O Si O O O O O Si O O O O Si O O Si Si O O Si O Si Si O O Si Si O O O O O O Si O O O O O O O Si O O Si O Si Si O O Si O O O O O O Hf O Hf O O O Hf O O O O O O O Hf O O Hf O O O Hf O Hf Hf Hf Hf O Hf O Hf Hf O Hf O O O O O Hf O O Hf Hf O O Hf Hf O O O O O O O O O Hf Hf O O O Hf O Hf Hf O O Y O O Be Be Y O Be O O Be Be O O Be", "tags": "01010000111000011101111001001111111001100001110001010110001110011110111022211112211121111122122211112122122121122121211221212111121112221121111211111111111111111", "positions_angstrom": [[4.026, 0.804, 6.023], [8.429, 2.578, 11.686], [7.85, 9.579, 5.177], [7.789, 6.275, 10.107], [6.425, 9.243, 5.935], [7.815, 1.216, 8.391], [9.622, 6.257, 5.852], [5.628, 2.714, 8.67], [4.93, 7.602, 11.008], [2.735, 2.625, 10.549], [1.252, 2.93, 11.049], [0.784, 2.546, 5.332], [5.471, 4.987, 5.383], [0.204, 5.222, 5.152], [9.85, 6.064, 7.471], [5.668, 7.668, 9.543], [6.709, 1.823, 9.5], [1.692, 10.06, 9.526], [6.724, 6.075, 7.444], [6.531, 6.345, 9.047], [10.225, 4.45, 9.505], [3.621, 3.892, 10.139], [0.295, 4.196, 10.986], [9.876, 7.841, 5.505], [8.093, 5.905, 5.343], [5.987, 6.833, 12.027], [2.8, 4.302, 5.271], [1.184, 4.244, 7.345], [7.566, 6.29, 11.737], [6.071, 0.679, 10.422], [1.605, 6.228, 9.054], [2.506, 1.939, 9.124], [2.027, 5.098, 14.118], [4.723, 4.007, 8.949], [5.648, 5.129, 9.573], [3.598, 0.368, 7.556], [8.024, 10.09, 8.3], [2.044, 6.534, 10.597], [4.778, 9.045, 11.749], [4.524, 2.376, 5.867], [1.084, 0.961, 5.635], [5.212, 10.276, 5.551], [9.383, 9.387, 5.747], [8.81, 10.055, 11.102], [1.169, 5.473, 11.483], [3.383, 1.866, 11.818], [1.238, 4.073, 5.733], [2.177, 0.593, 8.345], [4.113, 4.438, 7.524], [0.691, 7.16, 18.128], [6.049, 7.687, 5.536], [3.641, 6.617, 10.875], [2.629, 0.649, 5.154], [8.403, 9.438, 9.683], [0.446, 4.969, 14.57], [6.734, 9.429, 7.537], [9.28, 9.691, 7.352], [1.032, 0.646, 7.223], [7.407, 2.928, 10.492], [9.52, 3.768, 11.822], [1.612, 7.972, 11.083], [10.432, 10.447, 5.054], [4.257, 4.004, 5.966], [9.042, 1.151, 11.245], [6.233, 1.326, 16.096], [1.283, 9.519, 11.01], [10.245, 9.495, 11.461], [0.467, 5.274, 8.365], [2.512, 1.102, 12.99], [7.536, 9.596, 11.962], [2.038, 10.246, 12.235], [6.55, 6.152, 5.85], [4.806, 10.248, 21.738], [7.272, 8.829, 20.395], [2.257, 10.372, 21.851], [0.54, 10.292, 18.173], [6.99, 6.699, 14.995], [-0.551, 1.666, 19.78], [2.801, 3.44, 15.534], [9.78, 10.399, 21.894], [9.108, 1.825, 21.541], [2.701, 8.807, 15.245], [-0.571, 8.665, 19.808], [-0.014, 9.143, 15.93], [8.875, 5.162, 21.408], [7.193, 4.95, 12.636], [0.574, 3.637, 15.504], [7.613, 2.178, 18.328], [6.919, 4.192, 15.003], [-0.451, 5.34, 19.702], [2.368, 7.029, 21.779], [7.296, 4.977, 20.224], [5.69, 2.174, 17.799], [-0.128, 3.488, 21.688], [7.741, 6.854, 21.869], [6.028, 10.433, 20.168], [9.807, 1.316, 15.907], [7.864, 2.562, 13.203], [6.094, 6.836, 18.055], [5.604, 5.601, 13.988], [4.836, 1.773, 19.932], [4.736, 8.678, 17.631], [3.511, 8.711, 21.289], [1.201, 3.484, 20.162], [9.426, 2.304, 17.678], [2.024, 8.738, 19.875], [0.913, 10.435, 20.245], [3.926, 3.158, 17.22], [3.563, 1.525, 21.542], [1.779, 10.243, 16.534], [6.067, 4.213, 17.717], [8.933, 8.504, 21.446], [-0.319, 6.914, 21.75], [4.672, 5.434, 19.763], [2.102, 5.276, 19.934], [9.427, 5.03, 14.078], [5.089, 2.215, 22.55], [4.242, 5.229, 17.767], [1.922, 1.642, 16.084], [7.959, 3.434, 22.25], [6.237, 6.803, 20.351], [0.128, 5.34, 17.478], [7.347, 1.344, 20.82], [8.511, 9.698, 14.403], [3.631, 5.412, 21.443], [9.683, 8.648, 17.695], [8.865, 6.847, 17.028], [3.455, 7.183, 17.346], [0.582, 3.443, 18.222], [2.787, 3.489, 21.612], [5.572, 9.247, 15.829], [2.271, 5.059, 16.832], [3.325, 10.048, 17.642], [4.86, 7.241, 21.726], [2.041, 1.62, 20.02], [0.994, 6.939, 20.181], [7.277, 5.503, 16.707], [5.954, 10.458, 18.152], [5.319, 4.768, 22.23], [4.339, 3.607, 14.17], [4.48, 9.262, 14.11], [4.798, 8.657, 19.676], [2.762, 6.746, 15.445], [6.148, 3.282, 21.31], [8.223, 9.883, 16.979], [1.353, 1.937, 13.716], [9.044, 7.518, 14.531], [0.496, 6.378, 15.482], [4.56, 5.558, 15.78], [6.001, 10.168, 11.598], [0.581, 2.023, 15.148], [5.895, 2.146, 14.154], [6.015, 10.535, 13.412], [6.69, 10.34, 16.645], [8.685, 7.136, 12.466], [3.621, 0.627, 14.09], [7.453, 9.99, 13.427], [8.047, 4.174, 13.79], [4.182, 7.204, 13.959], [8.898, 4.246, 17.11], [9.197, 10.309, 15.668]]}, "run_times": ["melt and quench of 2 cells with the learned potential PET-MAD, 64 runs (161 atoms): 2,073 to 7,025 s each on 4 vCPUs (AMD EPYC, Intel Xeon).", "r²SCAN relaxation, 128 runs (161 atoms): 112 to 794 s each on 16 vCPUs (AMD EPYC, Intel Xeon).", "HSE06 single point, 4 runs (161 atoms): 350 to 705 s each on 16 vCPUs (AMD EPYC, Intel Xeon)."]}